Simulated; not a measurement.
{"material": "amorphous Ga₁₇Te₅₀S₃₃", "nominal_atomic_percent": {"Ga": 17.0, "S": 33.0, "Te": 50.0}, "how_its_cells_were_made": "A learned potential (a NEP) cooled 6 melts of about 100 atoms (starting temperature 1200 K) at 0.7 K/ps, under 0.3 GPa, and another, PET-MAD, annealed them. VASP, in r²SCAN+rVV10 without spin, then relaxed each glass's atoms and volume at 0 K. The melts were cooled under a load, which was chosen to bring six trial glasses near their measured densities. So fast a quench leaves more disorder than a real glass has, and the composition may really crystallise or unmix.", "caution": "Some of these results are doubtful; see the notes after them.", "cell": "Number 1 of 6. One cell's values scatter about the glass's.", "atoms_in_the_cell": {"Ga": 16, "S": 32, "Te": 48}, "structure": {"method": "A learned potential's quench, last relaxed in r²SCAN+rVV10 by our DFT code.", "cubic_cell_side_angstrom": 14.273, "positions_angstrom": {"Ga": [[6.86, 11.39, 6.39], [12.97, 0.11, 5.87], [1.64, 9.24, 10.73], [1.42, 9.93, 7.13], [12.04, 8.93, 5.84], [14.19, 3.32, 6.02], [10.2, 12.13, 6.11], [8.68, 9.05, 4.51], [10.86, 2.79, 7.31], [0.29, 11.56, 4.3], [9.64, 5.67, 4.94], [11.8, 13.49, 2.53], [12.98, 8.36, 9.54], [11.43, 2.72, 3.66], [11.29, 10.54, 2.79], [11.48, 5.81, 7.46]], "S": [[10.21, 12.34, 3.8], [0.4, 7.39, 10.58], [11.03, 1.39, 5.5], [12.08, 11.77, 1.05], [9.87, 1.5, 8.84], [1.81, 4.59, 5.95], [13.71, 8.7, 7.38], [7.83, 7.01, 5.0], [2.78, 10.04, 8.92], [1.57, 10.89, 2.55], [0.45, 1.23, 6.68], [13.08, 9.79, 4.03], [13.7, 13.67, 3.77], [3.33, 8.63, 12.13], [9.5, 4.63, 7.06], [6.67, 12.25, 0.07], [6.94, 9.69, 7.98], [11.22, 1.27, 1.85], [8.3, 13.07, 6.85], [11.07, 7.2, 9.17], [1.22, 11.95, 6.26], [10.03, 9.8, 6.38], [13.45, 3.66, 3.9], [7.02, 10.55, 4.3], [12.11, 12.73, 7.16], [9.98, 8.76, 2.68], [2.19, 8.23, 5.77], [11.75, 6.67, 5.36], [12.81, 3.95, 7.86], [5.45, 1.81, 10.41], [4.71, 12.18, 6.49], [9.65, 4.12, 3.33]], "Te": [[3.13, 0.19, 4.19], [6.91, 2.62, 4.86], [4.82, 3.54, 2.21], [7.64, 0.32, 11.45], [2.34, 5.66, 8.07], [12.15, 10.54, 10.71], [2.87, 1.81, 12.27], [5.05, 5.83, 7.55], [9.49, 2.78, 12.56], [8.26, 8.5, 11.93], [10.3, 5.08, 10.94], [12.09, 7.79, 13.4], [4.53, 8.33, 5.89], [7.77, 6.23, 10.51], [9.8, 12.89, 12.16], [11.59, 5.79, 0.94], [7.14, 4.67, 14.08], [5.8, 8.65, 1.21], [3.78, 10.63, 3.37], [0.34, 11.45, 11.6], [4.69, 2.04, 6.44], [1.27, 0.55, 14.19], [1.38, 1.26, 10.04], [7.78, 0.17, 3.94], [6.36, 3.04, 8.62], [3.48, 4.87, 11.18], [4.4, 7.37, 10.24], [8.25, 10.8, 9.64], [4.65, 6.44, 3.69], [5.64, 1.44, 0.57], [2.37, 2.63, 3.04], [14.14, 9.08, 0.41], [6.06, 12.28, 10.65], [13.48, 3.91, 11.84], [2.15, 7.49, 0.42], [2.03, 6.3, 3.0], [8.99, 11.62, 0.28], [8.15, 7.21, 0.35], [8.36, 1.23, 1.42], [4.77, 13.11, 2.26], [3.05, 12.75, 14.19], [11.73, 0.18, 9.48], [2.11, 12.86, 9.7], [13.76, 4.18, 0.26], [11.98, 1.53, 12.12], [4.45, 5.43, 13.69], [5.35, 10.38, 13.4], [5.0, 13.77, 8.27]]}}, "density": {"method": "The volume that VASP's r²SCAN+rVV10 gave after the learned potential's quench.", "known_error": "It was about 4% under the measured density in 32 chalcogenide glasses and films.", "g_per_cm3": 4.72}, "thermal_conductivity": {"method": "Calculated by the harmonic theory of Allen and Feldman, in r²SCAN+rVV10 without spin, by our plane-wave PAW DFT code. That relaxed the cell's atoms again at its volume, to 0.003 eV/Å, and found its force constants by perturbation theory, at 420 eV and Γ. They were interpolated to 4×4×4 wavevectors. The long-ranged forces of the Born charges are left out in this cell, where the filled and empty levels at that k-point, which may be a defect's, lie within 0.5 eV, and the levels there are smeared by 0.05 eV. A mode's diffusivity sums its couplings to the others by the heat flux, and we gave that sum's delta function a Gaussian's standard deviation of 0.41 meV, which is four spacings of the lower half of the modes. The modes have Bose–Einstein statistics, and the structure is frozen at every temperature. Anharmonicity, the long free paths of sound waves, any electrons' heat and a film's interfaces are left out.", "known_error": "It usually reads low, and it failed its check on changes. For about 35 chalcogenide glasses and films at room temperature, it gave a median of about 0.75 of the measured value, and 0.6 to 1.15 for eight in ten. Most bulk selenides read about 0.7, as did Ge₂Sb₂Te₅, the best-measured film, while one laboratory's films and two Te-rich glasses mostly read high. It followed the changes among bulk Ge–Ga–Se glasses, but among like tellurides it did worse than assuming none. Other temperatures are unchecked, and many such glasses soften or crystallise below 600 K.", "at_300_k_w_per_m_k": 0.152, "along_x_y_and_z_at_300_k_w_per_m_k": [0.13, 0.193, 0.132], "by_temperature_w_per_m_k": {"100 K": 0.134, "150 K": 0.143, "200 K": 0.148, "250 K": 0.15, "300 K": 0.152, "400 K": 0.153, "500 K": 0.154, "600 K": 0.154}}, "notes_on_the_results": {"caution": ["Some or all of this glass's cells have partly unmixed, into domains about as wide as a cell. So the values can depend on the cell's size, and needn't be a uniform glass's. "]}, "run_times": ["r²SCAN+rVV10 relaxation, perturbation theory and Allen–Feldman sums in our DFT code (96 atoms): 2,438 s on 16 vCPUs (AMD EPYC)."]}